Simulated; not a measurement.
{"formula": "Mg3Cd", "space_group": "P6_3/mmc", "property": "sound speeds, the Debye temperature, and rough estimates of the thermal conductivity", "method": {"name": "Christoffel's equation for sound, starting from the crystal as relaxed in MS2", "program": "VASP 6.6.1", "run_in": "MS2", "by_quantity": ["Debye temperature, longitudinal speed of sound, transverse speed of sound: MS2, from the elastic constants"], "in_general": "The elastic constants, from strained cells in the ground state's own method, give the speeds and the Debye temperature. Cahill's model gives the conductivity of a glass, and Slack's formula a rough one for the crystal, with no scattering calculated and the anharmonicity guessed from Poisson's ratio. In our test on 51 measured crystals, with r²SCAN's elastic constants, Slack's was typically off by a factor of 2.6, either way. The ground state's own program gives the stresses. Our own scripts fit the elastic constants to them, and apply the published formulas."}, "structure": {"cell": {"a": 6.235, "c": 5.049}, "sites": [["Mg", "6h", 0.8315, 0.663, 0.25], ["Cd", "2c", "1/3", "2/3", 0.25]], "relaxed_in": "MS2", "starting_structure": "a calculated one from the Materials Project"}, "values": {"longitudinal_sound_speed_of_a_polycrystal_in_km/s": 4.55, "shear_sound_speed_of_a_polycrystal_in_km/s": 2.5, "Debye_mean_of_the_sound_speeds_in_km/s": 2.78, "highest_sound_speed_in_any_direction_in_km/s": 4.58, "lowest_sound_speed_in_any_direction_in_km/s": 2.32, "acoustic_impedance_of_a_polycrystal_in_MRayl": 16.5, "Debye_temperature_from_the_elastic_constants_in_K": 299, "least_lattice_thermal_conductivity_at_300_K_by_Cahill's_model_in_W/(m_K)": 0.65, "lattice_thermal_conductivity_at_300_K_by_Slack's_formula_in_W/(m_K)": null}, "notes_on_the_results": {"notes": ["Sound, from the elastic constants by VASP's MS2: in a polycrystal 4.55 km/s lengthwise and 2.50 in shear, from a bulk modulus of 44.8 GPa, a shear modulus of 22.6 GPa and a density of 3.62 g/cm³. Its acoustic impedance is 16.5 MRayl.", "The three waves' speeds in km/s are 4.53, 2.61 and 2.32 along a; 4.56, 2.61 and 2.61 along c. Over all directions they range from 2.32 to 4.58.", "Debye temperature: 299 K, from a mean speed of 2.78 km/s, which is over the single crystal's directions and weights the slowest waves most.", "Cahill's model gives 0.65 W/(m K) at 300 K for the conductivity that its lattice would have as a glass, which is roughly the least that it could have.", "In MS2 it is a metal, whose electrons carry and scatter heat, so Slack's estimate is left out."]}, "run_times": {"this_calculation": ["The learned potential PET-OMat, finite-difference Hessian to precondition DFT's relaxation, 4 runs (8 atoms): 8 to 10 s each on 4 vCPUs (AMD EPYC), summing to 36 s.", "VASP, MS2 relaxation in a fixed cell for the elastic constants, 2 runs (8 atoms, 1,694 k-points, 2 steps): 2.2 to 3.6 min each on 16 vCPUs (AMD EPYC).", "VASP, MS2 relaxation in a fixed cell for the elastic constants, 2 runs (8 atoms, 1,694 k-points, 2 steps): 4.6 to 5.6 min each on 32 vCPUs.", "Together these used 7.0 vCPU-hours."]}}